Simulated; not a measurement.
{"film": "amorphous In–Zn oxide (In:Zn = 1:5)", "defect": "one H in an oxygen vacancy", "method": "Plane-wave PAW DFT in VASP 6.6.1, with the potentials In_d, Ga_d_GW, Zn, O and H, at 450 eV, in a periodic amorphous cell of about 72 metal atoms, made self-consistent at the one k-point (¼, ¼, ¼). Each run begins with a rough one in PBEsol, which in a charged cell gives a BRMIX warning, as it starts from neutral atoms. Every run is a single point at a structure that r²SCAN relaxed in our DFT code, in a cell that a learned potential had quenched. A defect's structure is a minimum from a search about one site. It needn't be the lowest there, nor its charge the stable one. The cell has one defect for about 100 O, and a uniform background cancels any charge. Its O are matched to the perfect film's by the least movement, which also names any vacant site, and a distance from the defect is from the nearest of that site and its H. r²SCAN and LAK are meta-GGAs, and HSE06 is a screened hybrid. A hyperfine coupling, as ESR or ENDOR sees it, is between the cell's one unpaired electron and a nucleus, with the atoms at rest, scalar relativity and no spin–orbit coupling. It has an isotropic (Fermi contact) part and a dipolar one, and its principal values include both. The core's polarisation is included for O, and left out for the metals. The nuclear g-factors are 5.586 for ¹H, −0.758 for ¹⁷O, 1.231 for ¹¹⁵In, 1.344 for ⁶⁹Ga and 0.350 for ⁶⁷Zn, from PySCF's table. An atom's spin is that within its own sphere, so the atoms' spins add up to less than one, and H's small sphere holds only about 37% of a neutral H atom's. The spread is the share of the atoms over which the spin lies, by the participation ratio of their spins' sizes. The pattern's standard deviation is that in field of all the ESR lines together, resolved splittings included, from the couplings of all the cell's In, Ga and H, taken as those isotopes, over all directions, at a g of 2 and in a much greater field. It isn't one line's width, and where one nucleus gives most of it, ESR may see separate lines. In, Ga and Zn count as bonded to O within 2.65, 2.35 and 2.5 Å, and to H within 2.45, 2.2 and 2.25, and H to O within 1.3.", "film's_making": "The film is modelled by 6 cubic, periodic and stoichiometric cells of 150 atoms, with no surface and no hydrogen of their own. A learned potential cooled each from a melt, at 30 K/ps from 1,900 to 700 K, at no pressure. Most compositions were cooled more slowly, but those like this one then tend to crystallise. 2 more of this film's cells were dropped for beginning to crystallise. r²SCAN relaxed the cells to zero pressure, though a cube keeps a shear stress of about 1 GPa, and aged them: it put a vacancy (neutral, and +2) or a proton at each O, or a hydride beside each metal atom, relaxed, undid that and relaxed again, and kept any form that was over 0.04 eV lower with no O–O or metal–metal bond. A wider search can still find lower ones. A sputtered or ALD film isn't made so, and its structure may differ.", "known_errors": "Such a form is almost never the stable one, and many sites have none. Of about 2,100, 99% lay over the mean of the two neighbouring charges in HSE06, and a neutral H atom by 1.7 to 3.2 eV. In eight small radicals in r²SCAN, each element's largest principal values were on average within 3% of those of PySCF with all electrons. In another, whose spin lies in a p orbital of O, r²SCAN's isotropic part there was 50% too large, and HSE06's 4%. At a Zn with spin in its d shell, the core's term that is left out can exceed the isotropic coupling. In six defects' cells in r²SCAN, four k-points moved the largest isotropic coupling by at most 3%, though in three the gap closed, so a larger cell, which wasn't tried, might not hold the electron so. LAK's and HSE06's values are at r²SCAN's structure, and would differ at their own. No second code has repeated a film.", "lab_check": "Against the largest principal values at ten nuclei, of interstitial Zn in ZnSe, H in CaF₂, muonium in MgO and the radicals ZnH, GaO and InO, HSE06's median miss was 5%, with eight within 30%, which passes our bars of 15% and three quarters. r²SCAN's was 5%, and LAK's 6%. But the only Ga and In among them, in GaO and InO, were 46 and 68% too small in HSE06, 30 and 44% in r²SCAN, and 10 and 12% in LAK. We found no measured coupling of a vacancy, or in a film.", "series": "Hyperfine couplings: single H atoms in oxygen vacancies in amorphous In–Zn oxide (In:Zn = 1:5)", "cell": {"name": "cell 4, site 115", "atoms_with_no_defect": "In12 Zn60 O78", "side_Å": 12.29, "film's_density_g/cm³": 5.92}, "charge": "0", "hydrogen_is": "H on metal", "metals_about_the_vacant_site_in_the_perfect_film": "Zn4", "atoms_within_4_Å_of_the_defect_or_described_below,_by_their_numbers_in_this_cell,_xyz_in_Å": "the vacant site: 0.16 1.88 -0.75; H 149: 0.00 0.00 0.00; Zn 68: -1.47 0.52 0.21; Zn 35: -0.03 -1.59 -0.71; Zn 53: -0.31 3.63 -1.15; Zn 44: 0.69 1.22 -2.45; O 101: 1.13 -0.65 -2.02; Zn 71: 2.20 2.08 0.57; O 138: 1.87 0.53 1.54; O 111: -0.01 -2.39 1.06; Zn 38: 1.32 -1.33 2.03; O 119: -1.46 1.84 1.64; O 114: -2.59 0.19 -1.41; Zn 48: -1.50 -1.63 2.18; O 98: -2.79 -0.54 1.31; In 0: 0.26 1.44 2.77; O 134: -0.23 4.01 -3.05; O 104: -2.06 4.14 -0.48; O 131: 2.39 2.05 -3.02; O 135: 3.19 3.15 -0.50; O 91: -0.08 -0.66 3.24; O 136: 0.54 5.14 -0.09; O 72: -0.70 0.65 -3.77; Zn 55: 1.63 3.81 -3.19; O 118: -0.97 -2.48 -2.21; O 97: 1.59 3.11 2.21; Zn 43: -0.01 -1.28 -3.52; Zn 33: 2.97 -1.16 -2.00; Zn 56: -2.66 3.50 1.26; Zn 49: 0.60 4.70 1.84; In 5: -2.71 1.20 -3.26; Zn 57: -1.08 5.12 -4.46; In 4: -0.89 0.96 -5.94", "about_this_form": ["In r²SCAN this form's highest filled level lies over the conduction edge or within 0.3 eV of it, so in a larger cell the band may take its electrons."], "electrons": "one more than O²⁻, OH⁻, H⁻ and H₂ need", "spin's_spread": {"r²SCAN": 0.081, "LAK": 0.075, "HSE06": 0.065}, "atom_with_the_most_spin_in_its_sphere": {"r²SCAN": "Zn 53", "LAK": "Zn 53", "HSE06": "Zn 53"}, "nuclei,_which_are_any_H_and_the_atoms_with_the_most_spin_or_contact_density": [{"nucleus": "¹H of atom 149", "neighbours_(and_how_many_O_each_metal_has)": "Zn at 1.57 Å (3 O), Zn at 1.74 Å (3 O); nearest O at 2.41 and 2.48 Å", "spin_in_s,_p_and_d": {"r²SCAN": "0.013 0.000 0.000", "LAK": "0.012 0.000 0.000", "HSE06": "0.011 0.000 0.000"}, "isotropic_coupling_MHz": {"r²SCAN": 51.0, "LAK": 48.8, "HSE06": 41.9}, "principal_values_MHz": {"r²SCAN": [48.9, 49.3, 54.7], "LAK": [46.6, 47.2, 52.5], "HSE06": [39.5, 39.8, 46.6]}}, {"nucleus": "⁶⁷Zn of atom 53", "neighbours": "O at 1.94, 1.95 and 2.04 Å; nearest metal Zn at 2.76 Å", "from_the_defect_Å": 1.85, "in_the_perfect_film": "O at 1.93, 1.94, 1.97 and 2.06 Å; nearest metal Zn at 2.71 Å", "moved_from_there_Å": 0.17, "spin_in_s,_p_and_d": {"r²SCAN": "0.052 0.049 0.002", "LAK": "0.055 0.052 0.001", "HSE06": "0.055 0.051 0.003"}, "isotropic_coupling_MHz": {"r²SCAN": 235, "LAK": 237, "HSE06": 242}, "principal_values_MHz": {"r²SCAN": [225, 227, 252], "LAK": [226, 228, 256], "HSE06": [232, 234, 260]}}, {"nucleus": "⁶⁷Zn of atom 44", "neighbours": "O at 1.97, 1.98 and 2.00 Å; nearest metal Zn at 2.81 Å", "from_the_defect_Å": 1.9, "in_the_perfect_film": "O at 1.95, 1.96, 1.98 and 2.03 Å; nearest metal Zn at 2.76 Å", "moved_from_there_Å": 0.09, "spin_in_s,_p_and_d": {"r²SCAN": "0.046 0.042 0.004", "LAK": "0.046 0.044 0.004", "HSE06": "0.050 0.044 0.004"}, "isotropic_coupling_MHz": {"r²SCAN": 209, "LAK": 202, "HSE06": 220}, "principal_values_MHz": {"r²SCAN": [201, 202, 224], "LAK": [193, 194, 219], "HSE06": [212, 213, 236]}}, {"nucleus": "¹⁷O of atom 134", "neighbours_(and_how_many_O_each_metal_has)": "Zn at 1.87 Å (3 O), Zn at 1.95 Å (3 O), Zn at 1.98 Å (4 O)", "from_the_defect_Å": 3.16, "in_the_perfect_film": "Zn at 1.93 Å (4 O), Zn at 1.93 Å (4 O), Zn at 1.96 Å (4 O)", "moved_from_there_Å": 0.24, "spin_in_s,_p_and_d": {"r²SCAN": "0.008 0.058 0.000", "LAK": "0.008 0.061 0.000", "HSE06": "0.008 0.056 0.000"}, "isotropic_coupling_MHz": {"r²SCAN": -70.9, "LAK": -71.8, "HSE06": -72.3}, "principal_values_MHz": {"r²SCAN": [-59.2, -59.8, -93.5], "LAK": [-60.6, -61.0, -93.8], "HSE06": [-60.1, -61.2, -95.5]}}, {"nucleus": "¹⁷O of atom 135", "neighbours_(and_how_many_O_each_metal_has)": "Zn at 1.81 Å (3 O), Zn at 1.91 Å (4 O), Zn at 1.95 Å (4 O)", "from_the_defect_Å": 3.3, "in_the_perfect_film": "Zn at 1.93 Å (4 O), Zn at 1.96 Å (4 O), Zn at 1.99 Å (4 O), Zn at 2.28 Å (4 O)", "moved_from_there_Å": 0.38, "spin_in_s,_p_and_d": {"r²SCAN": "0.002 0.027 0.000", "LAK": "0.002 0.029 0.000", "HSE06": "0.003 0.023 0.000"}, "isotropic_coupling_MHz": {"r²SCAN": -21.4, "LAK": -21.3, "HSE06": -21.5}, "principal_values_MHz": {"r²SCAN": [-16.0, -16.1, -32.1], "LAK": [-15.9, -16.0, -32.0], "HSE06": [-16.6, -16.8, -31.0]}}, {"nucleus": "⁶⁷Zn of atom 57", "neighbours": "O at 1.91, 1.94, 1.98 and 2.00 Å; nearest metal Zn at 2.87 Å", "from_the_defect_Å": 5.08, "in_the_perfect_film": "O at 1.92, 1.96, 1.96 and 2.03 Å; nearest metal Zn at 2.90 Å", "moved_from_there_Å": 0.2, "spin_in_s,_p_and_d": {"r²SCAN": "0.005 0.005 0.003", "LAK": "0.005 0.005 0.003", "HSE06": "0.005 0.005 0.002"}, "isotropic_coupling_MHz": {"r²SCAN": 21.1, "LAK": 19.5, "HSE06": 19.0}, "principal_values_MHz": {"r²SCAN": [19.5, 20.3, 23.6], "LAK": [17.9, 18.5, 22.0], "HSE06": [17.7, 18.1, 21.3]}}, {"nucleus": "¹¹⁵In of atom 4", "neighbours": "O at 2.13, 2.13, 2.15, 2.19 and 2.20 Å; nearest metal Zn at 2.96 Å", "from_the_defect_Å": 5.37, "in_the_perfect_film": "O at 2.13, 2.14, 2.14, 2.18 and 2.18 Å; nearest metal Zn at 2.95 Å", "moved_from_there_Å": 0.04, "spin_in_s,_p_and_d": {"r²SCAN": "0.002 0.001 0.000", "LAK": "0.002 0.001 0.000", "HSE06": "0.002 0.001 0.000"}, "isotropic_coupling_MHz": {"r²SCAN": 65.9, "LAK": 48.9, "HSE06": 54.6}, "principal_values_MHz": {"r²SCAN": [65.0, 65.1, 67.8], "LAK": [47.9, 48.0, 51.0], "HSE06": [53.6, 53.7, 56.6]}}], "ESR_pattern's_standard_deviation_mT": {"whole": {"r²SCAN": 9.1, "LAK": 6.5, "HSE06": 6.9}, "without_the_nucleus_that_adds_most": {"r²SCAN": 6.1, "LAK": 4.2, "HSE06": 4.0}}, "run_times": ["r²SCAN single point with spin, and hyperfine couplings, in VASP (150 atoms): 1,696 s on 16 vCPUs (AMD EPYC).", "LAK single point with spin, and hyperfine couplings, in VASP (150 atoms): 1,477 s on 16 vCPUs (AMD EPYC).", "HSE06 single point with spin, and hyperfine couplings, in VASP (150 atoms): 1,995 s on 32 vCPUs (AMD EPYC)."]}